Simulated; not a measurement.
{"material": "amorphous Ge₉Ag₅Te₆₆S₂₀", "nominal_atomic_percent": {"Ag": 5.0, "Ge": 9.0, "S": 20.0, "Te": 66.0}, "how_its_cells_were_made": "The learned potential PET-MAD-S 1.6 cooled 6 melts of about 100 atoms (starting temperature 1100 to 1400 K) at 12 to 15 K/ps, under 1 GPa and with its pressure corrected to DFT's, to 45% of their starting temperature, and then to 300 K in a few ps. VASP, in r²SCAN+rVV10 without spin, then relaxed each glass's atoms and volume at 0 K. The melts were cooled under a load, which was chosen to bring six trial glasses near their measured densities. So fast a quench leaves more disorder than a real glass has, and the composition may really crystallise or unmix.", "cell": "Number 6 of 6. One cell's values scatter about the glass's.", "atoms_in_the_cell": {"Ag": 6, "Ge": 9, "S": 20, "Te": 67}, "structure": {"method": "A learned potential's quench, last relaxed in r²SCAN+rVV10 by our DFT code.", "cubic_cell_side_angstrom": 14.813, "positions_angstrom": {"Ag": [[8.2, 0.39, 3.66], [13.15, 8.84, 3.39], [1.75, 3.22, 11.96], [5.05, 9.43, 4.31], [10.62, 1.45, 7.46], [0.45, 8.76, 11.04]], "Ge": [[1.38, 1.49, 8.58], [2.02, 1.71, 4.17], [6.01, 11.49, 10.84], [14.52, 8.79, 7.67], [12.96, 12.88, 6.17], [1.05, 14.56, 5.38], [3.72, 13.61, 3.64], [10.89, 10.0, 6.67], [13.88, 2.79, 3.07]], "S": [[3.08, 6.71, 13.58], [3.34, 12.52, 9.35], [3.43, 1.1, 7.84], [2.2, 12.06, 10.99], [2.76, 10.16, 11.55], [0.9, 1.86, 2.24], [12.15, 10.89, 5.05], [12.19, 1.87, 1.94], [1.03, 7.61, 8.93], [14.23, 13.53, 4.28], [0.84, 1.07, 10.71], [5.09, 13.39, 10.09], [13.73, 2.34, 5.21], [4.02, 1.0, 3.46], [0.18, 14.77, 7.44], [9.98, 11.71, 7.83], [2.8, 13.15, 5.61], [6.92, 3.5, 1.09], [8.16, 11.86, 11.35], [5.67, 7.18, 5.45]], "Te": [[8.49, 4.37, 5.54], [1.43, 8.76, 1.45], [11.96, 5.56, 6.78], [3.67, 7.03, 6.92], [5.71, 9.66, 8.9], [2.44, 4.05, 5.3], [12.03, 8.54, 8.52], [6.91, 0.93, 7.6], [2.65, 4.68, 9.74], [6.27, 13.91, 0.56], [10.61, 5.3, 0.43], [4.95, 10.42, 12.94], [9.13, 8.57, 5.4], [8.64, 8.24, 13.11], [7.99, 11.06, 13.71], [13.09, 10.56, 11.38], [12.01, 14.64, 11.55], [9.44, 13.79, 1.61], [14.69, 7.56, 5.34], [9.12, 3.1, 1.69], [11.47, 5.95, 11.15], [7.35, 10.07, 1.85], [6.73, 2.22, 5.18], [13.56, 12.6, 9.6], [9.73, 10.8, 3.29], [14.5, 11.2, 13.74], [0.69, 10.83, 3.17], [11.82, 7.83, 13.44], [10.64, 14.6, 5.25], [3.78, 3.15, 0.57], [2.35, 8.99, 5.4], [8.32, 8.96, 9.68], [9.76, 0.85, 14.35], [11.29, 3.21, 5.43], [8.3, 7.54, 1.06], [13.02, 2.61, 14.54], [1.77, 4.74, 14.41], [5.99, 5.47, 3.69], [6.64, 5.03, 8.44], [5.8, 11.2, 6.32], [5.32, 6.13, 10.65], [12.63, 12.63, 0.33], [6.16, 12.78, 3.76], [4.97, 2.57, 9.07], [4.01, 1.7, 12.94], [4.16, 9.29, 1.67], [5.13, 6.89, 0.06], [10.79, 3.7, 9.11], [3.25, 5.34, 3.01], [0.39, 3.83, 8.17], [14.15, 0.13, 13.82], [14.19, 5.3, 2.45], [3.76, 13.96, 14.02], [8.87, 5.07, 12.44], [13.96, 4.72, 11.87], [9.78, 14.78, 9.61], [2.14, 12.79, 1.7], [8.91, 6.9, 7.95], [0.39, 11.31, 7.58], [13.28, 2.06, 10.08], [6.08, 4.66, 12.96], [14.63, 7.15, 13.25], [8.95, 2.37, 10.96], [7.21, 0.94, 13.38], [11.57, 9.9, 1.29], [8.64, 12.79, 6.12], [11.62, 6.07, 3.01]]}}, "density": {"method": "The volume that VASP's r²SCAN+rVV10 gave after the learned potential's quench.", "known_error": "It was about 4% under the measured density in 32 chalcogenide glasses and films.", "g_per_cm3": 5.36}, "thermal_conductivity": {"method": "Calculated by the harmonic theory of Allen and Feldman, in r²SCAN+rVV10 without spin, by our plane-wave PAW DFT code. That relaxed the cell's atoms again at its volume, to 0.003 eV/Å, and found its force constants by perturbation theory, at 420 eV and Γ. They were interpolated to 4×4×4 wavevectors. The long-ranged forces of the Born charges are left out in this cell, where the filled and empty levels at that k-point, which may be a defect's, lie within 0.5 eV, and the levels there are smeared by 0.05 eV. A mode's diffusivity sums its couplings to the others by the heat flux, and we gave that sum's delta function a Gaussian's standard deviation of 0.31 meV, which is four spacings of the lower half of the modes. The modes have Bose–Einstein statistics, and the structure is frozen at every temperature. Anharmonicity, the long free paths of sound waves, any electrons' heat and a film's interfaces are left out.", "known_error": "It usually reads low, and it failed its check on changes. For about 35 chalcogenide glasses and films at room temperature, it gave a median of about 0.75 of the measured value, and 0.6 to 1.15 for eight in ten. Most bulk selenides read about 0.7, as did Ge₂Sb₂Te₅, the best-measured film, while one laboratory's films and two Te-rich glasses mostly read high. It followed the changes among bulk Ge–Ga–Se glasses, but among like tellurides it did worse than assuming none. Other temperatures are unchecked, and many such glasses soften or crystallise below 600 K.", "cautions": ["Some of these results are doubtful; see the notes after them."], "at_300_k_w_per_m_k": 0.15, "along_x_y_and_z_at_300_k_w_per_m_k": [0.158, 0.14, 0.152], "by_temperature_w_per_m_k": {"100 K": 0.141, "150 K": 0.146, "200 K": 0.148, "250 K": 0.149, "300 K": 0.15, "400 K": 0.151, "500 K": 0.151, "600 K": 0.151}, "notes_on_the_results": {"cautions": ["In this cell, some interpolated modes away from Γ are imaginary, and are left out."]}}, "run_times": ["r²SCAN+rVV10 relaxation, perturbation theory and Allen–Feldman sums in our DFT code (102 atoms): 3,814 s on 16 vCPUs (AMD EPYC)."]}